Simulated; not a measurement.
{"formula": "SrMnCoP2", "space_group": "I-4m2", "property": "Bader charges", "method": {"name": "r²SCAN, with Bader's analysis of the density", "program": "our DFT code", "known_error": "In our tests on over 100 crystals, our DFT code's and VASP's mean charges of an element differed by 0.01 e in the median, and by about 0.3 e at most, in perchlorates, where our DFT code's match a calculation with all the electrons."}, "notes": ["A Bader charge is not an oxidation state: in a salt it's usually smaller, and in an alloy it also counts how the atoms share the space.", "Our own script averages the atoms' charges, and gives any maximum of the density on a bond between two like atoms of a non-metal or metalloid to those atoms.", "Electrons between the atoms, as in an electride, count as an atom's unless the density has a maximum there.", "The remaining notes are on the crystal's structure and ground state.", "r²SCAN puts the magnetic metals Cr, Fe and Co too low in energy beside many of their compounds, so one that has been made can seem unstable, most of all where that element is among its competing phases.", "r²SCAN can give a metal moments that are too large, or that the real one lacks, and can choose the wrong order."], "values": {"mean_charges_e": {"Sr": 1.44, "Mn": 0.77, "Co": 0.18, "P": -1.19}, "mean_basin_volumes_Å3": {"Sr": 18.5, "Mn": 11.3, "Co": 12.7, "P": 23.1}}, "structure": {"cell": {"a": 3.832, "c": 12.074}, "sites": [["Sr", "2a", 0, 0, 0], ["Mn", "2c", 0, 0.5, 0.25], ["Co", "2d", 0, 0.5, 0.75], ["P", "4e", 0, 0, 0.3548]], "relaxed_in": "r²SCAN", "starting_structure": "a calculated one from the Open Quantum Materials Database"}, "ground_state": {"method": "r²SCAN", "program": "our DFT code", "energy_above_hull_meV_per_atom": 62, "magnetic_order": "ferrimagnetic"}, "run_times": {"this_property": ["Our DFT code, r²SCAN single point with Bader charges (5 atoms, 972 k-points, spin-polarised): 63 s on 4 vCPUs (AMD EPYC)."]}}